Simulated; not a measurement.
{"formula": "TaON", "space_group": "C2/m", "property": "point defect", "of": {"defect": "N on O's site", "site": ["O", "4i", 0.3649, 0, 0.7892]}, "method": {"name": "r²SCAN supercell at one k-point, searched from several starting structures in PBEsol, relaxed in VASP, given its energies by single points in our DFT code, corrected for its size, and set against HSE06's band edges", "program": "VASP 6.6.1 for the supercells' structures, with our DFT code for their energies, our DFT code for the band edges and the permittivity, and pydefect 0.10.1 for the correction", "known_error": "This sort of defect wasn't checked systematically, but donors' levels deeper than 0.1 eV were 0.4 eV from measured ones on average, and anion vacancies' 0.6 eV; formation energies were 0.5 eV off for Schottky and Frenkel pairs, nearly all in halides, and a like calculation of neutral oxygen vacancies was 0.8 eV off. All those tests but the oxygen vacancies' had VASP's energies for the supercells, and not our DFT code's. The cells weren't relaxed again in our DFT code, which would usually change the energies only slightly."}, "notes": ["Its structure at a charge of +1 isn't described here, and may differ by bonds that are broken or made. Only the nearest neighbours are listed, so longer bonds may be left out. In such a compound of Ta, HSE06's gap may be too wide as well as too narrow, and the levels' depths err with it. The edges' error also passes into the formation energies of charged states, and of those with a shallow or localised carrier.", "The remaining notes are on the crystal's structure and ground state.", "A real form can lie above another if it is made at high pressure or temperature. DFT can also misrank two forms, as r²SCAN puts rutile above anatase, and hcp Co above bcc.", "The gap in r²SCAN is typically 20 to 30% too narrow, by our tests."], "caution": "Some of these results are doubtful; see the notes after them.", "values": {"host_band_gap_eV": 3.38, "stable_charges": null, "transition_levels": [{"charges": "+3/+2", "above_valence_band_eV": null, "below_conduction_band_eV": null}, {"charges": "+2/+1", "above_valence_band_eV": null, "below_conduction_band_eV": null}, {"charges": "+1/-1", "above_valence_band_eV": null, "below_conduction_band_eV": null}], "formation_energy_with_fermi_level_at_valence_band_top_eV": {"+3": null, "+2": null, "+1": null, "-1": 3.06}, "formation_energy_with_fermi_level_in_mid_gap_eV": 1.37, "growth_for_these_energies": {"favours_the_defect": "most", "chemical_potentials_from_elements_at_0_K_eV": {"N": -1.03, "O": -3.7}, "in_equilibrium_with": ["N₂ gas at 1000 K and 1 bar", "solid Ta₃N₅ from the Materials Project"]}, "opposite_growth": {"chemical_potentials_from_elements_at_0_K_eV": {"N": -1.11, "O": -3.69}, "in_equilibrium_with": ["solid Ta₃O₆N from the Materials Project", "solid TaN from the Materials Project"], "adds_to_formation_energy_eV": 0.09}, "unpaired_electrons": {"+3": null, "+2": null, "+1": 0, "-1": 0}}, "structure": {"cell": {"a": 13.063, "b": 3.857, "c": 6.722, "beta": 107.68}, "sites": [["Ta", "4i", 0.1023, 0, 0.2078], ["Ta", "4i", 0.1885, 0, 0.8049], ["O", "4i", 0.1403, 0, 0.5065], ["O", "4i", 0.3649, 0, 0.7892], ["N", "4i", 0.0543, 0, 0.863], ["N", "4i", 0.2586, 0, 0.1476]], "relaxed_in": "r²SCAN", "starting_structure": "a measured one from the Crystallography Open Database"}, "ground_state": {"method": "r²SCAN", "program": "our DFT code", "energy_above_hull_meV_per_atom": 42, "magnetic_order": "none"}, "notes_on_the_results": {"notes": ["Charges from +3 to −1 were calculated, in a supercell of 72 atoms whose images lie 9.7 Å apart. There, at one mean-value k-point, away from Γ, VASP relaxed 16 defect structures with PBEsol, and then, with r²SCAN, the best at each charge that the defect held. A relaxation stops, often at its first step in the second functional, once it is predicted to gain under 4 meV more in the first or 8 meV in the second, and that gain is counted. One that runs out of steps may have up to 50 meV left. The size correction (after Kumagai and Oba) uses a static permittivity of 31 to 41 by axis. Of two sites it is on the one that is lowest at a charge of −1, by 0.45 eV in PBEsol. Its other charges were started only there, and on another site its levels may differ.", "Aligned by the mean electrostatic potential, HSE06's valence-band top lies 0.51 eV below r²SCAN's, and its conduction-band bottom 0.24 eV above r²SCAN's, whose gap is 2.63 eV with the supercell's settings. These values leave out spin–orbit coupling, which hardly changes the ground state's gap. Unless it is said below, a deep level stays put while those edges move, so its depth changes by that edge's shift.", "The formation energies and levels are from single points in our DFT code with r²SCAN, at the same k-point, on the structures that VASP relaxed: the perfect cell's and the defect's at charges of +3, +2, +1 and −1, and also as the trapped hole distorts it. The elements' energies are our DFT code's too, as the chemical potentials are. The structures, the spins, the orbitals that decide which states count and the relaxation that follows a capture are VASP's. So are r²SCAN's own gap and band edges above.", "At a charge of −1, it has 3 Ta at 1.93 to 2.20 Å, where O had 3 Ta at 1.97 to 2.34 Å. At a charge of +2, with one unpaired electron and 79% of the atoms' spin on one N and one O, it has 1 O at 1.34 Å and 2 Ta at 2.07 to 2.15 Å, where O had 3 Ta at 1.97 to 2.34 Å (of which 1 Ta is now 2.65 Å away), and lies 0.4 Å off the site, and one O atom has moved 1.2 Å towards the defect's site. At a charge of +3, it has 1 O at 1.26 Å and 1 Ta at 2.10 Å, where O had 3 Ta at 1.97 to 2.34 Å (of which 2 Ta are now 2.20 to 2.90 Å away), and lies 0.5 Å off the site, and one O atom has moved 1.3 Å towards the defect's site.", "The following capture's numbers are only for information, and aren't settled, since one of its two states is never stable. At a charge of 0 the defect can capture an electron from the conduction-band bottom, which frees 2.84 eV. The atoms then move, by 2.4 amu^½ Å in mass-weighted distance, and give 0.82 eV to phonons, so the emission peaks at 2.02 eV. Of that relaxation, 0.24 eV is the correction for the cell's size, mostly for the ions' polarisation beyond it. The motion and its forces are only those within the cell. By the forces that set off that motion, the phonons' mean energy is 54 meV, and so the Huang–Rhys factor is 15. That makes the band 0.49 eV wide at half its height in the cold, and 0.56 eV at 300 K. The two states' parabolas cross 1.3 eV up, which is the classical barrier to capture without light. Any error in HSE06's gap passes into these energies. This capture is at the level (0/−1), 0.54 eV above the valence-band top and 2.84 eV below the conduction-band bottom. That isn't among the levels above, since the state at a charge of 0 misses being stable by 0.20 eV where it comes nearest. In that state the hole traps itself. 48% of its orbital is on one N, with 13% in all on two O nearby. The N's 3 bonds to Ta, of 1.93 to 2.20 Å, lengthen by between 0.06 and 0.13 Å. Farther out, two O at 2.79 Å move most, by 0.14 Å.", "The closed shell at a charge of +1 came out unstable beside a stable open one, from whose structure it wasn't started. So a lower form or spin of it may have been missed, and its energy and levels aren't settled.", "These numbers aren't settled, and are only for information. With the Fermi level at the valence-band top, the formation energy came out at 2.16 eV at a charge of +1.", "With the Fermi level at the valence-band top, the formation energy is 2.52 eV at a charge of 0. By these runs that charge is never stable.", "N₂ and O₂ are taken as no richer than at 1000 K and 1 bar, and all else is at 0 K. With the Fermi level less than 0.32 eV below the conduction-band bottom its energy is below zero, so it would form until it had pushed the Fermi level back.", "With two or more holes, this defect may have a lower structure than the search found, since the atoms around it can then bond or move in more ways than were tried. So the values that this is likeliest to change aren't given, and the others are for the structures that were found.", "The remaining notes are on the crystal's structure and ground state.", "The crystal lies 42 meV per atom above another structure of this formula, a measured one (COD 1525454) in space group P2_1/c."]}, "run_times": {"this_property": ["Our DFT code, r²SCAN single point, 7 runs: from 8 s (12 atoms, 72 k-points) to 80 s (72 atoms, 1 k-point, spin-polarised, charged cell) on 4 vCPUs, summing to 4.8 min.", "Our DFT code, HSE06 single point with band energies (12 atoms, 72 k-points, bands at 7 k-points): 78 s on 16 vCPUs (AMD EPYC).", "Our DFT code, r²SCAN single point with band energies, 2 runs (12 atoms, 135 k-points): 10 s (bands at 4 k-points) and 21 s (bands at 16 k-points) on 4 vCPUs.", "Our DFT code, r²SCAN DFPT Γ-point phonons, permittivity and Born charges with their ground state (12 atoms, 96 k-points, further k-points of its own for the field's response): 35 s on 16 vCPUs (AMD EPYC).", "pydefect, finite-size charge corrections, 24 runs: 2 to 4 s each on 4 vCPUs, summing to 64 s.", "Its runs, timed or not, include those on the perfect crystal, and any on an element, but not those behind its hull of competing phases."]}}